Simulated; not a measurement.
{"formula": "CaBiOsO6", "space_group": "P-31c", "property": "orbital make-up of the electronic states", "method": {"name": "r²SCAN, with Löwdin's projections of the states", "program": "our DFT code", "known_error": "In our tests on 61 crystals, our DFT code and VASP agreed within 0.05 eV on a centre and 1 point on a share nine times in ten, but another choice of orbitals often changes a share by 10 to 60% of itself, and typically moves a centre by 0.1 eV, or by 0.3 for an early metal's d and 0.7 for a metal's p."}, "notes": ["Our DFT code projects the states on free atoms' orbitals, made orthogonal by Löwdin's method, and our own script averages over energy, so counts and shares are approximate.", "A shell's centre is the mean energy of the middle 80% of its filled states, over all its element's atoms, and its marks are the means around their 10% and 90% points. Its count includes its share of the bonds, so a formally empty shell has one too.", "What a shell has below the lowest energy that is counted, as in the 2s bands of N, O and F, is left out, so its count can be short.", "Energies are from the Fermi level, and states are counted down to −12 eV, or −17 for Bi 6s. A shell may have gaps between its marks, so its centre is a mean and needn't be a level. Weight in a distant band can pull a mark far out, and the centre too.", "Densities of states are of both spins, and are converged to about 5%, except beside narrow peaks and in dips. Those at the Fermi level are averaged over about 0.1 eV, so beside a steep edge they take in its tail.", "The rest of the states lies in shells that aren't named, such as most elements' outer s, or in no orbital, as between the atoms. Most metals' empty p shells aren't projected on, so their neighbours' counts and shares take in part of that weight.", "The empty d shell of Ca is projected on for the shares, and not for the counts.", "The d shell of Ca is wide enough to take in part of the neighbours' states, so its weight at the Fermi level can be too high.", "These states are calculated without spin–orbit coupling, which would split Bi 6p and Os 5d.", "The remaining notes are on the crystal's structure and ground state.", "Without a U, r²SCAN can turn an insulating oxide or halide with moments into a metal.", "The magnetic orders were compared without spin–orbit coupling, which is strong on Os, and can change which is lowest.", "r²SCAN can give a metal moments that are too large, or that the real one lacks, and can choose the wrong order."], "structure": {"cell": {"a": 5.552, "c": 9.376}, "sites": [["Ca", "2b", 0, 0, 0], ["Bi", "2c", "1/3", "2/3", 0.25], ["Os", "2d", "2/3", "1/3", 0.25], ["O", "12i", 0.0493, 0.3828, 0.637]], "relaxed_in": "r²SCAN", "starting_structure": "a calculated one from the Alexandria database"}, "values": {"filled_shells": {"Bi 6s": {"electrons_per_atom": 1.6, "centre_eV": -8.97, "lower_mark_eV": -10.5, "upper_mark_eV": -1.4}, "Bi 6p": {"electrons_per_atom": 1.2, "centre_eV": -5.09, "lower_mark_eV": -7.1, "upper_mark_eV": -2.6}, "Os 5d": {"electrons_per_atom": 5.0, "centre_eV": -5.66, "lower_mark_eV": -7.1, "upper_mark_eV": -0.8}, "O 2p": {"electrons_per_atom": 4.9, "centre_eV": -3.75, "lower_mark_eV": -6.7, "upper_mark_eV": -1.8}}, "states_at_the_fermi_level_per_eV_per_atom": 0.37, "mean_states_per_eV_per_atom_in_ranges_from_the_fermi_level": {"−1.5 to 0 eV": 0.21, "−0.3 to 0 eV": 0.34, "0 to 0.3 eV": 0.29, "0 to 1.5 eV": 0.31}, "shares_at_the_fermi_level_percent": {"Os 5d": 47, "O 2p": 45, "Bi 6p": 3, "Ca 3d": 2, "the rest": 3}, "states_at_the_fermi_level_per_eV_per_atom_of_its_element": {"Ca 3d": 0.054, "Bi 6s": 0.008, "Bi 6p": 0.1, "Os 5d": 1.59, "O 2p": 0.25}}, "ground_state": {"method": "r²SCAN", "program": "our DFT code", "energy_above_hull_meV_per_atom": 15, "magnetic_order": "ferromagnetic"}, "notes_on_the_results": {"notes": ["Within 1.5 eV of the Fermi level the density of states, per eV and atom and averaged over about 0.1 eV, is highest (0.48) at +0.85 eV. It stays above half of that from +0.48 to +1.28 eV. Unaveraged, it is under 0.002, as in a gap or a very light band, from about −0.97 to −0.42 eV."]}, "run_times": {"this_property": ["Our DFT code, r²SCAN single point with density of states, 2 runs (18 atoms, 256 k-points, 1,372-point k-mesh for the density of states, spin-polarised): 68 s to 3.5 min each on 16 vCPUs.", "Of these, the runs added for the analysis of the shells (methods run: r²SCAN) used 18 vCPU-minutes.", "Of these, the runs added for the analysis of the Fermi level (methods run: r²SCAN) used 55 vCPU-minutes.", "A calculation may also rest on runs that weren't added for it."]}}